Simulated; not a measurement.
{"material": "amorphous SiO₂/largely crystalline HfO₂ with an oxide layer of 75% Sc and 25% C", "family": "dipole layers between amorphous silica and largely crystalline hafnia", "design": {"dopant": "Sc", "codopant": "C", "share": 25}, "added_cations_1e14_per_cm2": {"C": 1.81, "Sc": 5.44}, "method": "Learned potentials made this structure. NEP89 quenched the two films, and PET-MAD relaxed them, and then, with every mass set to 25 u, melted the middle of the stack at 5000 K, held it at 3200 K for 4.5 ps, cooled it to 1400 K in 9 ps and then to 100 K, and relaxed it. r²SCAN at 500 eV (PAW, Γ point, dipole correction) then relaxed it for up to 12 steps, towards 0.12 eV/Å. Atoms tagged 0 stayed where the potentials put them, and those tagged 2 moved as one body. The undoped stacks' and crystalline oxides' values were calculated beforehand in the DFT code, with the same PAW files. A threshold shift is the vacuum step of a blank, which is the same stack with a layer of HfO₂, less this stack's. In trials with C alone, no chain of bonds joined the silica to the hafnia in 12 of 16 cells. The shift of such a cell is that of two separate faces with the oxide between them, and not of a bonded gate stack. About half of the carbon was free CO₂.", "check_against_measurements": "This method missed its check: for six elements, differences between mean shifts were 0.32 V off, where 0.25 was allowed and predicting no change gives 0.44. That supports a large change's direction, and not its size. The other quantities are unchecked. No measured shift was compared for C. Measured with Sc alone, in other stacks: −0.05 V for a whole film of its oxide, with fixed charge taken out (Adachi et al., ECS Transactions 11(4), 157, 2007).", "limits": "There is no silicon channel, gate metal or fixed charge, and the layer was put at the interface by hand. The potentials have no explicit long-range electrostatics. PET-MAD's energies favour large dipoles more than r²SCAN's do, so it probably exaggerates differences between layers. The slab's free faces can set its gap. The melt's height is fixed by an assumed volume for each oxide, which the added thickness mostly repeats.", "note": "This is one small glass. Its step scatters from glass to glass by 0.6 to 1.2 V, depending on the layer, so only the mean of many is a prediction. A state's shares are as the DFT code divides it among the atoms, and another division would give other shares.", "zero_of_the_shifts": "The blank only adds HfO₂ to HfO₂, which should shift nothing, yet its vacuum step lies 0.26 ± 0.05 V from that of the stack with no layer, for an unknown cause. So the zero of these shifts is unsure by about that much, and those from the blank were mostly more negative than the measured ones. This layer's mean shift is negative from the blank and positive from the stack with no layer, so the calculation doesn't show which way it moves a threshold.", "threshold_shift_of_all_cells_V": {"mean": -0.112, "standard_error": 0.085, "cells": 128, "mean_from_the_stack_with_no_layer": 0.152}, "r2SCAN": {"vacuum_step_hafnia_less_silica_eV": -3.035, "slab_gap_eV": 3.281, "highest_filled_state_shares": {"Si": 0.03, "O": 0.96, "Hf": 0.0, "C": 0.0, "Sc": 0.01}, "lowest_empty_state_shares": {"Si": 0.0, "O": 0.42, "Hf": 0.51, "C": 0.0, "Sc": 0.07}, "threshold_shift_V": 0.893, "largest_force_left_eV_per_angstrom": 0.092, "dopants": {"C": {"effective_coordination_number": 2.96, "oxygen_bond_angstrom": 1.28, "share_of_its_oxygens_on_Si": 0.0, "share_of_its_oxygens_on_Hf": 0.67}, "Sc": {"effective_coordination_number": 4.28, "oxygen_bond_angstrom": 2.018, "share_of_its_oxygens_on_Si": 0.4, "share_of_its_oxygens_on_Hf": 0.64}}, "Si_O_Si_bridges": 42, "oxygens_on_one_Si": 12, "O_O_bonds": 0}, "structure_from_the_learned_potentials": {"cell_angstrom": [10.5, 10.5, 29.0], "elements": "Si Si O O O Si O Si Si O O Si O O Si O O O O O O Si O O Si Si Si Si O O O Si O O O O Si O Si O O O O O Si O O O Si O O Si O Si O O Si O O O Si O Si O O O O O Si O Si O Hf O Hf O O O O O O O O O Hf Hf Hf Hf O O O O O O O Hf Hf Hf O O O O O Hf Hf O O O O Hf O Hf O O O Hf O Hf Hf O Hf O O Hf O O O O Hf Hf Hf O Hf O O O O O Hf O Hf O O O C Sc O O C Sc O Sc O Sc Sc O O O O O O Sc O O O", "tags": "110100111011100001001011010000100110001000000011011111000101111100111011111111111121212121222112112221222221222212122122121212212121112121111222111111111111111111111", "positions_angstrom": [[9.718, 2.66, 12.352], [5.834, 7.586, 9.512], [6.332, 1.3, 5.135], [4.232, 4.775, 12.023], [5.314, 8.679, 8.342], [4.929, 1.329, 5.988], [3.691, 2.48, 10.756], [7.611, 3.928, 10.481], [2.616, 8.125, 13.664], [9.841, 3.925, 6.862], [6.108, 3.376, 10.825], [10.191, 8.529, 12.56], [3.922, 2.784, 18.114], [1.359, 10.039, 5.381], [8.41, 9.022, 7.329], [3.289, 8.158, 5.562], [5.456, 6.79, 6.358], [8.562, 2.874, 11.247], [3.045, 9.826, 7.574], [9.927, 9.384, 6.9], [4.576, 6.646, 9.913], [8.284, 3.799, 7.323], [1.875, 0.864, 9.751], [1.183, 8.772, 13.153], [10.483, 0.13, 6.026], [1.081, 7.325, 16.176], [7.74, 1.018, 5.909], [6.879, 6.454, 7.052], [4.402, 2.863, 6.068], [0.426, 1.409, 6.897], [9.802, 0.727, 9.608], [3.821, 6.833, 6.341], [3.861, 0.31, 5.298], [4.735, 2.417, 13.131], [9.384, 1.303, 13.176], [8.003, 7.577, 6.724], [0.567, 2.962, 7.288], [3.082, 6.84, 7.819], [0.534, 1.731, 9.949], [7.867, 2.301, 6.896], [8.279, 9.181, 8.921], [9.19, 0.723, 5.155], [6.716, 6.516, 8.672], [3.444, 5.372, 5.714], [4.472, 10.071, 8.348], [1.948, 3.514, 6.714], [5.67, 0.064, 20.434], [4.321, 0.027, 9.867], [2.856, 9.693, 5.944], [2.198, 7.209, 14.982], [0.545, 2.33, 11.46], [3.49, 5.836, 9.033], [6.548, 8.023, 10.873], [8.232, 0.192, 12.897], [8.104, 3.951, 8.915], [0.556, 2.949, 8.906], [3.469, 4.04, 6.664], [6.758, 4.143, 14.09], [7.447, 10.14, 6.691], [8.957, 9.276, 13.348], [4.746, 3.277, 11.7], [2.996, 0.284, 12.055], [2.911, 5.7, 11.841], [9.785, 3.862, 13.395], [3.98, 4.497, 8.169], [5.157, 0.792, 7.522], [2.432, 5.594, 10.252], [7.945, 10.488, 11.294], [3.223, 0.934, 10.616], [7.414, 4.981, 6.628], [8.992, 9.952, 10.175], [10.028, 8.958, 10.989], [8.836, 2.013, 17.504], [2.534, 9.484, 16.641], [4.6, 9.644, 16.311], [5.027, 3.707, 16.457], [7.951, 9.161, 19.072], [8.594, 6.969, 17.916], [7.434, 2.501, 16.268], [0.168, 5.982, 15.865], [5.813, 5.538, 18.664], [4.294, 10.401, 18.147], [2.352, 9.534, 23.857], [4.208, 7.677, 18.186], [2.35, 2.85, 22.331], [2.676, 9.007, 18.613], [5.849, 8.099, 22.337], [6.666, 7.621, 18.392], [4.1, 6.696, 21.851], [7.085, 6.328, 13.967], [9.351, 9.53, 23.862], [7.6, 9.218, 22.044], [2.349, 1.474, 23.804], [6.976, 1.497, 18.481], [1.842, 1.19, 14.772], [4.102, 0.185, 23.428], [4.262, 6.41, 19.732], [7.504, 0.371, 19.986], [2.35, 6.724, 23.806], [0.6, 9.218, 22.041], [0.603, 6.697, 21.85], [0.536, 9.471, 18.923], [0.6, 3.968, 22.038], [5.85, 2.851, 22.331], [7.601, 0.184, 23.43], [2.348, 4.283, 23.858], [7.598, 6.698, 21.85], [6.253, 8.644, 16.765], [4.099, 1.447, 21.847], [7.601, 5.434, 23.43], [0.603, 1.446, 21.846], [9.35, 2.85, 22.331], [2.655, 10.442, 20.096], [5.852, 4.279, 23.86], [5.59, 2.897, 20.148], [4.1, 5.434, 23.432], [7.602, 1.446, 21.847], [9.263, 5.151, 17.208], [0.601, 5.434, 23.429], [9.351, 6.721, 23.804], [0.837, 0.821, 19.81], [4.101, 3.968, 22.043], [2.526, 7.708, 20.231], [9.35, 8.1, 22.335], [9.372, 1.42, 19.644], [4.103, 9.22, 22.04], [9.35, 1.47, 23.8], [3.666, 9.259, 14.254], [2.351, 8.1, 22.334], [4.262, 1.213, 19.731], [0.601, 0.185, 23.427], [7.899, 5.216, 15.693], [6.233, 3.521, 18.322], [4.83, 0.887, 15.437], [5.85, 9.528, 23.865], [2.687, 5.132, 19.317], [9.351, 4.281, 23.858], [2.106, 2.559, 20.113], [3.477, 0.864, 13.833], [10.304, 3.327, 16.975], [1.572, 3.519, 18.292], [5.851, 1.468, 23.798], [7.601, 3.968, 22.041], [5.848, 6.719, 23.806], [7.232, 5.209, 14.562], [6.322, 2.197, 14.681], [8.129, 3.956, 18.417], [9.478, 0.263, 16.853], [3.902, 3.452, 16.977], [0.975, 0.222, 16.192], [9.75, 6.972, 12.714], [7.634, 6.944, 12.118], [7.798, 5.379, 11.123], [0.178, 5.484, 13.764], [9.505, 8.93, 17.706], [3.229, 7.206, 12.482], [1.282, 1.473, 17.952], [1.448, 7.247, 17.778], [0.139, 8.64, 16.018], [2.773, 3.862, 16.577], [1.72, 5.149, 12.747], [1.139, 6.331, 19.653], [6.945, 0.587, 13.728], [0.134, 4.898, 18.826], [5.814, 7.733, 20.228]]}, "structure_after_r2SCAN": {"cell_angstrom": [10.5, 10.5, 29.0], "elements": "Si Si O O O Si O Si Si O O Si O O Si O O O O O O Si O O Si Si Si Si O O O Si O O O O Si O Si O O O O O Si O O O Si O O Si O Si O O Si O O O Si O Si O O O O O Si O Si O Hf O Hf O O O O O O O O O Hf Hf Hf Hf O O O O O O O Hf Hf Hf O O O O O Hf Hf O O O O Hf O Hf O O O Hf O Hf Hf O Hf O O Hf O O O O Hf Hf Hf O Hf O O O O O Hf O Hf O O O C Sc O O C Sc O Sc O Sc Sc O O O O O O Sc O O O", "tags": "110100111011100001001011010000100110001000000011011111000101111100111011111111111121212121222112112221222221222212122122121212212121112121111222111111111111111111111", "positions_angstrom": [[9.695, 2.534, 12.328], [5.809, 7.573, 9.496], [6.332, 1.3, 5.135], [4.2, 4.73, 11.96], [5.314, 8.679, 8.342], [4.929, 1.329, 5.988], [3.64, 2.448, 10.68], [7.595, 3.861, 10.47], [2.42, 8.031, 13.574], [9.841, 3.925, 6.862], [6.09, 3.292, 10.816], [10.083, 8.456, 12.509], [3.568, 2.668, 17.851], [1.359, 10.039, 5.381], [8.41, 9.022, 7.329], [3.289, 8.158, 5.562], [5.456, 6.79, 6.358], [8.542, 2.796, 11.237], [3.045, 9.826, 7.574], [9.927, 9.384, 6.9], [4.557, 6.629, 9.909], [8.284, 3.799, 7.323], [1.858, 0.839, 9.655], [1.047, 8.802, 13.117], [10.483, 0.13, 6.026], [0.773, 7.19, 16.011], [7.74, 1.018, 5.909], [6.879, 6.454, 7.052], [4.402, 2.863, 6.068], [0.426, 1.409, 6.897], [9.785, 0.717, 9.6], [3.821, 6.833, 6.341], [3.861, 0.31, 5.298], [4.585, 2.337, 13.055], [9.39, 1.132, 13.108], [8.003, 7.577, 6.724], [0.567, 2.962, 7.288], [3.082, 6.84, 7.819], [0.528, 1.706, 9.911], [7.867, 2.301, 6.896], [8.279, 9.181, 8.921], [9.19, 0.723, 5.155], [6.716, 6.516, 8.672], [3.444, 5.372, 5.714], [4.472, 10.071, 8.348], [1.948, 3.514, 6.714], [5.313, -0.088, 20.227], [4.326, 0.006, 9.873], [2.856, 9.693, 5.944], [1.904, 7.062, 14.825], [0.537, 2.257, 11.446], [3.479, 5.828, 9.015], [6.522, 8.012, 10.861], [8.155, 0.111, 12.831], [8.104, 3.951, 8.915], [0.556, 2.949, 8.906], [3.469, 4.04, 6.664], [6.593, 4.058, 13.911], [7.447, 10.14, 6.691], [8.784, 9.137, 13.26], [4.694, 3.227, 11.632], [2.878, 0.226, 11.966], [2.827, 5.58, 11.778], [9.722, 3.694, 13.427], [3.98, 4.497, 8.169], [5.157, 0.792, 7.522], [2.388, 5.543, 10.192], [7.877, 10.478, 11.234], [3.181, 0.901, 10.548], [7.414, 4.981, 6.628], [8.964, 9.953, 10.152], [9.96, 8.918, 10.959], [8.549, 1.874, 17.375], [2.226, 9.364, 16.434], [4.353, 9.496, 16.151], [4.68, 3.629, 16.211], [7.642, 8.988, 18.914], [8.332, 6.823, 17.78], [7.078, 2.507, 16.231], [-0.122, 5.836, 15.732], [5.492, 5.393, 18.435], [3.959, 10.276, 17.952], [1.995, 9.362, 23.624], [3.891, 7.549, 17.96], [1.993, 2.678, 22.099], [2.349, 8.865, 18.395], [5.493, 7.927, 22.104], [6.386, 7.43, 18.21], [3.744, 6.524, 21.618], [6.875, 6.262, 13.844], [8.995, 9.358, 23.629], [7.243, 9.046, 21.812], [1.993, 1.302, 23.571], [6.64, 1.315, 18.271], [1.66, 1.124, 14.674], [3.746, 0.013, 23.196], [3.929, 6.26, 19.484], [7.139, 0.202, 19.778], [1.994, 6.552, 23.574], [0.244, 9.045, 21.808], [0.246, 6.525, 21.617], [0.182, 9.331, 18.687], [0.243, 3.796, 21.806], [5.494, 2.679, 22.099], [7.245, 0.011, 23.197], [1.991, 4.11, 23.625], [7.242, 6.526, 21.618], [6.016, 8.524, 16.623], [3.742, 1.274, 21.615], [7.244, 5.262, 23.197], [0.246, 1.274, 21.613], [8.994, 2.678, 22.098], [2.306, 10.294, 19.88], [5.495, 4.107, 23.628], [5.25, 2.728, 19.909], [3.743, 5.262, 23.2], [7.245, 1.274, 21.614], [8.934, 5.002, 17.044], [0.244, 5.261, 23.196], [8.994, 6.549, 23.572], [0.501, 0.657, 19.578], [3.744, 3.796, 21.811], [2.193, 7.558, 20.014], [8.994, 7.928, 22.103], [9.026, 1.284, 19.45], [3.747, 9.048, 21.807], [8.994, 1.298, 23.567], [3.493, 9.135, 14.158], [1.995, 7.928, 22.102], [3.921, 1.082, 19.502], [0.245, 0.013, 23.195], [7.498, 5.151, 15.635], [5.945, 3.363, 18.053], [4.667, 0.742, 15.308], [5.493, 9.356, 23.633], [2.358, 4.986, 19.111], [8.994, 4.108, 23.626], [1.771, 2.4, 19.891], [3.294, 0.799, 13.741], [9.973, 3.19, 16.781], [1.261, 3.378, 18.076], [5.495, 1.296, 23.566], [7.244, 3.796, 21.809], [5.491, 6.547, 23.574], [6.973, 5.138, 14.431], [6.113, 2.125, 14.551], [7.824, 3.824, 18.308], [9.134, 0.152, 16.613], [3.56, 3.37, 16.733], [0.67, 0.085, 15.956], [9.728, 6.882, 12.664], [7.59, 6.904, 12.062], [7.766, 5.302, 11.136], [0.141, 5.332, 13.658], [9.134, 8.821, 17.469], [3.027, 7.108, 12.408], [0.923, 1.331, 17.732], [1.168, 7.12, 17.595], [-0.172, 8.494, 15.838], [2.429, 3.807, 16.355], [1.684, 4.918, 12.664], [0.797, 6.195, 19.434], [6.896, 0.568, 13.672], [-0.169, 4.741, 18.639], [5.474, 7.575, 20.012]]}, "run_times": ["melt and quench of 2 cells with the learned potential PET-MAD, 64 runs (165 atoms): 2,082 to 5,912 s each on 4 vCPUs (AMD EPYC, Intel Xeon).", "r²SCAN relaxation, 128 runs (165 atoms): 123 to 1,053 s each on 16 vCPUs (AMD EPYC, Intel Xeon).", "HSE06 single point, 4 runs (165 atoms): 531 to 640 s each on 16 vCPUs (AMD EPYC, Intel Xeon)."]}